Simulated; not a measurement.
{"formula": "Mn3V2O8", "space_group": "I-4", "property": "Bader charges", "method": {"name": "r²SCAN+U (U = 1.7 eV on Mn and 1 eV on V), with Bader's analysis of the density", "program": "our DFT code", "known_error": "In our tests on over 100 crystals, our DFT code's and VASP's mean charges of an element differed by 0.01 e in the median, and by about 0.3 e at most, in perchlorates, where our DFT code's match a calculation with all the electrons."}, "notes": ["Sites are numbered by element in the order of the structure's list, and are given only where an element's atoms differ by 0.05 e or more.", "A Bader charge is not an oxidation state: in a salt it's usually smaller, and in an alloy it also counts how the atoms share the space.", "Our own script averages the atoms' charges, and gives any maximum of the density on a bond between two like atoms of a non-metal or metalloid to those atoms.", "The remaining notes are on the crystal's structure and ground state.", "In our tests on oxides of divalent Mn or Ni, the gap in r²SCAN with a U was mostly too narrow, by up to 1.8 eV.", "r²SCAN+U can choose the wrong magnetic order, or give one to a crystal that really has none."], "values": {"mean_charges_e": {"Mn": 1.61, "V": 2.27, "O": -1.17}, "charges_of_unlike_sites_e": {"Mn1": 1.56, "Mn2": 1.63, "Mn3": 1.62, "Mn4": 1.6, "O1": -1.25, "O2": -1.11, "O3": -1.18, "O4": -1.14, "O5": -1.17, "O6": -1.17}, "mean_basin_volumes_Å3": {"Mn": 9.9, "V": 7.4, "O": 14.3}}, "structure": {"cell": {"a": 7.005, "c": 19.534}, "sites": [["Mn", "2a", 0, 0, 0], ["Mn", "4e", 0, 0, 0.2726], ["Mn", "4f", 0, 0.5, 0.0246], ["Mn", "8g", 0.2396, 0.245, 0.3733], ["V", "2b", 0, 0, 0.5], ["V", "2c", 0, 0.5, 0.25], ["V", "8g", 0.1504, 0.7529, 0.8759], ["O", "8g", 0.0034, 0.2764, 0.9476], ["O", "8g", 0.0035, 0.199, 0.811], ["O", "8g", 0.043, 0.2727, 0.1009], ["O", "8g", 0.0514, 0.2251, 0.6449], ["O", "8g", 0.0471, 0.2943, 0.2948], ["O", "8g", 0.0536, 0.2047, 0.4553]], "relaxed_in": "r²SCAN+U (U = 1.7 eV on Mn and 1 eV on V)", "starting_structure": "a calculated one from the Materials Project"}, "ground_state": {"method": "r²SCAN+U", "program": "our DFT code", "energy_above_hull_meV_per_atom": 14, "magnetic_order": "ferrimagnetic"}, "notes_on_the_results": {"notes": ["The remaining notes are on the crystal's structure and ground state.", "The crystal lies 14 meV per atom above another structure of this formula, a measured one (COD 1563129) in space group Cmce."]}, "run_times": {"this_property": ["Our DFT code, r²SCAN+U single point with Bader charges (39 atoms, 100 k-points, spin-polarised): 1.8 min on 16 vCPUs (AMD EPYC)."]}}